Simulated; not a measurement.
{"formula": "Hg3ZnS4", "space_group": "P-43m", "property": "surface energy and band edges", "of": {"face": "(3 1 0)", "terminations": ["Hg (out of Hg2S2), with S at 1.02 Å, Hg2S (out of Hg2S2) at 1.84 Å, S at 2.62 Å, Zn (out of HgZn) at 2.73 Å and S at 2.84 Å beneath it as cut", "Hg (out of HgZn), with S (out of Hg2S2) at 0.97 Å, HgZn at 1.82 Å, S at 1.94 Å, HgS2 (out of Hg2S2) at 2.73 Å and S at 3.53 Å beneath it as cut"]}, "method": {"name": "r²SCAN+rVV10 on a slab", "program": "dft"}, "notes": ["The cut isn't flat, but goes round some atoms.", "The cut breaks 10.5 Hg–S (2.55 Å) and 1.0 Zn–S (2.34 Å) bonds per nm², for the two new faces together.", "The slab's two sides differ, so its energy and stress are their means, and any pair of numbers is in the order of the terminations.", "The slab is bare and stoichiometric. A learned potential (PET-OMat) chose its cut and starting positions, from which r²SCAN+rVV10 relaxed it, with its middle held.", "The values leave out spin–orbit coupling."], "caution": "Some of these results are doubtful; see the notes after them.", "values": {"mean_surface_energy_J_per_m2": null, "ionisation_energy_eV": null, "electron_affinity_eV": null}, "structure": {"cell": {"a": 5.757}, "sites": [["Hg", "3c", 0, 0.5, 0.5], ["Zn", "1a", 0, 0, 0], ["S", "4e", 0.2343, 0.2343, 0.2343]], "relaxed_in": "r²SCAN+rVV10", "starting_structure": "a calculated one from the Alexandria database", "slab": {"atoms": 48, "thickness_A": 10.9, "surface_cell": {"a": 5.76, "b": 18.21, "gamma": 90.0}}}, "ground_state": {"method": "r²SCAN+rVV10", "program": "dft", "energy_above_hull_meV_per_atom": 42, "magnetic_order": "none"}, "notes_on_the_results": {"notes": ["Those differ slightly, which adds to the error of any difference between the runs, and can by itself fail a check.", "More than 3.5 Å below the face, neighbouring atoms move 0.6 Å against each other as the slab relaxes, so it may no longer be a piece of this crystal. So its figures are unreliable, and none is given as a value.", "The remaining notes are on the crystal's structure and ground state.", "In r²SCAN+rVV10, a gap as narrow as this crystal's is often half the real one, or less."], "on_the_method": {"known_error": "None applies, since it gives no value."}}, "run_times": {"this_property": ["The learned potential PET-OMat, first guess at the structure, which DFT may not use (8 atoms): 7 s on 4 vCPUs (AMD EPYC).", "The learned potential PET-OMat, screening and relaxations of candidate slabs, 3 runs (at most 128 atoms): from 42 s (1 face) to 4.9 min (9 faces) on 16 vCPUs (Intel Xeon), summing to 7.6 min.", "r²SCAN+rVV10 relaxation in a fixed cell, 2 runs (24 atoms, cell with vacuum): 54 s (12 k-points, 4 steps) and 55 s (16 k-points, 5 steps) on 4 vCPUs (Intel Xeon).", "r²SCAN+rVV10 relaxation in a fixed cell, 5 runs (cell with vacuum): from 21 s (32 atoms, 16 k-points, 4 steps) to 64 s (48 atoms, 8 k-points, 4 steps) on 16 vCPUs (AMD EPYC), summing to 3.9 min.", "r²SCAN+rVV10 single point, 6 runs: from 7 s (8 atoms, 150 k-points) to 1.7 min (24 atoms, 20 k-points, cell with vacuum) on 4 vCPUs, summing to 3.1 min.", "r²SCAN+rVV10 single point, 6 runs (cell with vacuum): from 15 s (32 atoms, 25 k-points) to 92 s (72 atoms, 10 k-points) on 16 vCPUs (AMD EPYC), summing to 4.4 min.", "r²SCAN+rVV10 single point with band energies (32 atoms, 25 k-points, bands at 20 k-points, cell with vacuum): 36 s on 16 vCPUs (AMD EPYC).", "r²SCAN+rVV10 single point with band energies (8 atoms, 5×5×5 k-mesh, bands at 1 k-point): 9 s on 4 vCPUs (AMD EPYC).", "HSE06 single point with band energies (8 atoms, 5×5×5 k-mesh, bands at 2 k-points): 26 s on 16 vCPUs (AMD EPYC).", "HSE06 single point (24 atoms, 9 k-points, cell with vacuum): 3.4 min on 16 vCPUs (AMD EPYC).", "r²SCAN+rVV10 single point (40 atoms, 20 k-points, cell with vacuum): 39 s on 16 vCPUs (AMD EPYC).", "r²SCAN+rVV10 single point, 2 runs (24 atoms, 6 k-points, cell with vacuum): 21 to 26 s each on 4 vCPUs (AMD EPYC).", "r²SCAN+rVV10 single point with band energies, 2 runs (40 atoms, 20 k-points, cell with vacuum): 66 s (bands at 22 k-points) and 92 s (bands at 29 k-points) on 16 vCPUs (AMD EPYC).", "HSE06 single point, 2 runs (24 atoms, 6 k-points, cell with vacuum): 53 to 60 s each on 16 vCPUs (AMD EPYC).", "Together these used 7.2 vCPU-hours.", "These runs were for 4 cuts of its faces together."]}}